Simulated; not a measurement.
{"formula": "YIr4Sn6", "space_group": "I-42m", "property": "electric field gradients and quadrupole couplings", "method": {"name": "r²SCAN", "program": "dft", "known_error": "These runs use's own PAW data, which differ from the ground state's."}, "notes": ["The gradients are for atoms at rest. Vzz is the tensor's principal value of largest size. A coupling is the size of eQVzz/h, for the isotope's tabulated quadrupole moment Q (Stone, IAEA, INDC(NDS)-0833, 2021). A site's number counts its element's sites in the structure's order.", "Spin–orbit coupling is left out, which can move the gradients at and beside Ir and Sn. In our tests it moved some heavy elements' by next to nothing, and Bi's in Bi₂Se₃ by over half."], "caution": "Some of these results are doubtful; see the notes after them.", "structure": {"cell": {"a": 6.989, "c": 9.668}, "sites": [["Y", "2a", 0, 0, 0], ["Ir", "8i", 0.1892, 0.1892, 0.4231], ["Sn", "4c", 0, 0.5, 0], ["Sn", "8i", 0.1613, 0.1613, 0.7023]], "relaxed_in": "r²SCAN", "starting_structure": "a calculated one from the Alexandria database"}, "values": {"sites": {"Y": {"Vzz_1e21_V_per_m2": 10.7, "asymmetry": 0.0}, "Ir": {"Vzz_1e21_V_per_m2": -7.56, "asymmetry": 0.42, "Vzz_axis": "at 65° to its shortest bond (to Sn)", "isotope": "191Ir", "quadrupole_coupling_size_MHz": 149, "highest_NQR_line_MHz": 76.7}, "Sn1": {"Vzz_1e21_V_per_m2": 34.0, "asymmetry": 0.18}, "Sn2": {"Vzz_1e21_V_per_m2": -23.1, "asymmetry": 0.03}}}, "ground_state": {"method": "r²SCAN", "program": "dft", "energy_above_hull_meV_per_atom": 13, "magnetic_order": "none"}, "notes_on_the_results": {"notes": ["By Löwdin's projections in the DFT code, Ir's d orbitals hold 8.22 electrons, and dxy + dx²−y² − (dxz + dyz)/2 − dz² is −0.15, with z along the axis of Vzz. These counts move charge from anions to cations, so they compare only between sites with like neighbours, and to about 0.03 electron. A positive imbalance makes Vzz more positive, but uneven p orbitals, which aren't counted, often outweigh it.", "The gradient at Ir is less sure than the known error says.", "At Y, Sn1 and Sn2, a coarser mesh of k-points may change the gradient by up to a quarter, or by 0.04 × 10²¹ V/m² where it is small."]}, "run_times": {"this_property": ["r²SCAN single point with electric field gradients (11 atoms, 9×9×9 k-mesh): 2.1 min on 4 vCPUs (Intel Xeon).", "r²SCAN single point with electric field gradients on a coarser k-mesh as a check (11 atoms, 7×7×7 k-mesh): 60 s on 4 vCPUs (Intel Xeon).", "r²SCAN single point (11 atoms, 7×7×7 k-mesh): 37 s on 4 vCPUs (AMD EPYC).", "Together these used 15 vCPU-minutes."]}}